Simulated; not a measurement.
{"formula": "Ba2SrB18", "space_group": "P4/mmm", "property": "plasma frequency and Fermi velocity", "method": {"name": "r²SCAN", "program": "The DFT code and BoltzTraP2 26.3.1", "known_error": "In our tests on 28 metals, its plasma frequencies missed the measured ones by 13% in the median and were mostly too high, most of all in the magnets Fe and FeSn, at 1.7 and 2.6 times the measured."}, "caution": "Some of these results are doubtful; see the notes after them.", "structure": {"cell": {"a": 4.242, "c": 12.727}, "sites": [["Ba", "2g", 0, 0, 0.3321], ["Sr", "1a", 0, 0, 0], ["B", "2h", 0.5, 0.5, 0.0668], ["B", "2h", 0.5, 0.5, 0.2631], ["B", "2h", 0.5, 0.5, 0.4013], ["B", "4o", 0.2052, 0.5, 0.5], ["B", "8t", 0.2047, 0.5, 0.1642]], "relaxed_in": "r²SCAN", "starting_structure": "a calculated one from the Materials Project"}, "values": {"plasma_frequency_eV": null, "rms_fermi_velocity_1e5_m_per_s": null, "resistivity_times_mean_free_path_1e-16_ohm_m2": null}, "ground_state": {"method": "r²SCAN", "program": "dft", "energy_above_hull_meV_per_atom": 2, "magnetic_order": "none"}, "notes_on_the_results": {"notes": ["BoltzTraP2 interpolated the bands from 234 irreducible k-points. The sums over the Fermi surface are at 300 K, without spin–orbit coupling. The plasma frequency is Drude's, unscreened. All electrons are taken to have one mean free path λ, which isn't calculated. Correlations that make electrons heavier are left out. The figures below failed a check, so they are only a guide, and aren't given as values.", "The plasma frequency is 0.31 eV in the ab plane and 0.30 along c, with a root mean square of 0.31. The root-mean-square velocity is 2.38 × 10⁵ m/s. On their own k-mesh, these sums have 0.007 states per eV and atom at the Fermi level.", "The resistivity times λ is 1300 × 10⁻¹⁶ Ω m² in the ab plane and 1500 along c, with a harmonic mean of 1400. A product of over 999 isn't given as a value, since it is only rough, and the k-mesh's noise can make it far too low.", "With under 0.02 states per eV and atom at the Fermi level the sums are unsure, since the k-meshes may miss or misjudge such small pockets of carriers. The valence and conduction bands overlap by next to nothing, if at all, so the number of carriers depends strongly on the temperature.", "The remaining notes are on the crystal's structure and ground state.", "The ground state's bands, in r²SCAN, touch or overlap only slightly, and that functional can close a real gap."]}, "run_times": {"this_property": ["r²SCAN single point with band energies, 5 runs (21 atoms, 243 k-points): from 9 s (bands at 45 k-points) to 16 s (bands at 320 k-points) on 16 vCPUs (AMD EPYC), summing to 61 s.", "BoltzTraP2, band interpolation and Boltzmann transport, 3 runs (21 atoms, 6 bands): from 4 s (105 irreducible k-points) to 6 s (45 irreducible k-points) on 4 vCPUs (AMD EPYC), summing to 14 s.", "Together these used 17 vCPU-minutes."]}}